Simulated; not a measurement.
{"formula": "VO2F", "space_group": "P1", "property": "orbital make-up of the electronic states", "method": {"name": "r²SCAN, with Löwdin's projections of the states", "program": "our DFT code", "known_error": "In our tests on 61 crystals, our DFT code and VASP agreed within 0.05 eV on a centre and 1 point on a share nine times in ten, but another choice of orbitals often changes a share by 10 to 60% of itself, and typically moves a centre by 0.1 eV, or by 0.3 for an early metal's d and 0.7 for a metal's p."}, "notes": ["Our DFT code projects the states on free atoms' orbitals, made orthogonal by Löwdin's method, and our own script averages over energy, so counts and shares are approximate.", "A shell's centre is the mean energy of the middle 80% of its filled states, over all its element's atoms, and its marks are the means around their 10% and 90% points. Its count includes its share of the bonds, so a formally empty shell has one too.", "What a shell has below the lowest energy that is counted, as in the 2s bands of N, O and F, is left out, so its count can be short.", "Energies are from the valence-band top, and states are counted down to −12 eV. A shell may have gaps between its marks, so its centre is a mean and needn't be a level. Weight in a distant band can pull a mark far out, and the centre too.", "The shares of the highest filled and the lowest empty state are means over any states that are degenerate with them. Those within 0.3 eV can differ, since a flatter band nearby can outweigh that state.", "The rest of the states lies in shells that aren't named, such as most elements' outer s, or in no orbital, as between the atoms. Most metals' empty p shells aren't projected on, so their neighbours' counts and shares take in part of that weight.", "The remaining notes are on the crystal's structure and ground state.", "The gap in r²SCAN is typically 20 to 30% too narrow, by our tests."], "values": {"filled_shells": {"V 3d": {"electrons_per_atom": 2.8, "centre_eV": -3.57, "lower_mark_eV": -5.3, "upper_mark_eV": -1.6}, "O 2p": {"electrons_per_atom": 4.6, "centre_eV": -2.42, "lower_mark_eV": -4.6, "upper_mark_eV": -0.6}, "F 2p": {"electrons_per_atom": 5.6, "centre_eV": -3.91, "lower_mark_eV": -5.7, "upper_mark_eV": -1.9}}, "shares_within_0.3_eV_of_the_valence_band_top_percent": {"O 2p": 95, "V 3d": 2, "F 2p": 2, "the rest": 1}, "shares_within_0.3_eV_of_the_conduction_band_bottom_percent": {"V 3d": 82, "O 2p": 13, "F 2p": 4, "the rest": 1}, "shares_of_the_highest_filled_state_percent": {"O 2p": 96, "F 2p": 2, "V 3d": 1, "the rest": 1}, "shares_of_the_lowest_empty_state_percent": {"V 3d": 84, "O 2p": 13, "F 2p": 3, "the rest": 1}}, "structure": {"cell": {"a": 5.075, "b": 5.216, "c": 8.946, "alpha": 76.08, "beta": 75.23, "gamma": 61.53}, "sites": [["V", "1a", 0, 0, 0], ["V", "1a", 0.2032, 0.2533, 0.2524], ["V", "1a", 0.441, 0.5074, 0.5027], ["V", "1a", 0.7301, 0.7654, 0.7477], ["O", "1a", 0.037, 0.5501, 0.142], ["O", "1a", 0.1084, 0.6409, 0.6274], ["O", "1a", 0.1709, 0.9914, 0.1411], ["O", "1a", 0.3134, 0.3675, 0.3797], ["O", "1a", 0.4463, 0.7944, 0.3895], ["O", "1a", 0.5438, 0.0615, 0.6386], ["O", "1a", 0.8035, 0.8802, 0.8825], ["O", "1a", 0.9494, 0.3053, 0.8922], ["F", "1a", 0.3639, 0.7399, 0.884], ["F", "1a", 0.6067, 0.1311, 0.1283], ["F", "1a", 0.6842, 0.4855, 0.6411], ["F", "1a", 0.8699, 0.2348, 0.3912]], "relaxed_in": "r²SCAN", "starting_structure": "a calculated one from the Materials Project"}, "ground_state": {"method": "r²SCAN", "program": "our DFT code", "energy_above_hull_meV_per_atom": 28, "magnetic_order": "none"}, "notes_on_the_results": {"notes": ["The remaining notes are on the crystal's structure and ground state.", "Another structure of this formula, one from the Materials Project in space group Cc, lies 24 meV per atom below the crystal."]}, "run_times": {"this_property": ["Our DFT code, r²SCAN single point with density of states (16 atoms, 108 k-points, 1,092-point k-mesh for the density of states): 87 s on 16 vCPUs (AMD EPYC)."]}}